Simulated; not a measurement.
{"material": "amorphous La₀.₅Ta₀.₅O₁.₇₁N₀.₁₉ on InGaAs₂", "family": "amorphous insulators on silicon, germanium and other cubic channels", "design": {"channel": "InGaAs2", "host": "Ta", "guest": "La", "share": 0.5, "nitrogen": 0.1}, "what": "one cell of amorphous La₀.₅Ta₀.₅O₁.₇₁N₀.₁₉", "formula": "La16Ta16N6O55", "method": "Quenched from the melt with the learned potential PET-MAD, which also gave the vibrations, and relaxed with its cell in r²SCAN (our DFT code). The gap with vibrations is from one snapshot, so its difference from the gap at rest is noisy. A gap is at Γ. It passes over one filled level for every 20 anions, and up to as many empty ones that are spread over fewer than ten atoms. The optical permittivity is from r²SCAN in VASP.", "check_against_measurements": {"summary": "This method failed its check, against internal photoemission from one group on 12 channels and photoemission from seven groups on silicon. Between channels, a change in the insulator's conduction edge over the channel's valence edge was 0.68 eV off (root mean square), where 0.5 was allowed and predicting no change gives 0.70. A change of insulator was 0.69 eV off for electrons, against 0.64, and 0.87 for holes, against 0.92. Without silica, both were about twice as far off as predicting no change. Against internal photoemission, the conduction edges of insulators other than silica lay 0.5 eV too low on silicon, on average, and 0.5 eV too high on germanium. Barriers for holes were 0.7 eV too high on average, and Al₂O₃'s and HfO₂'s on silicon 0.9 to 2.3 eV too high. Nine of the alloy channels weren't compared, SiGe among them. The channel's gap, which the barrier for electrons subtracts, is unchecked, as are the density, the permittivity and the bonds.", "properties": {}}, "caveats": ["By our own rule, a cell is partly crystallised if its cations' strongest Bragg peak is over half a perfect crystal's. Glassy ones have 0.15 to 0.4 of it, and some lie between.", "The hybrid's gaps of these glasses can miss those of real films by about 2 eV either way. Silica's is 9.9 eV against a measured 8.9 (Afanas'ev and Stesmans, 2000)."], "quench_ps": 13.8, "partly_crystallised": false, "density_g_cm3": 6.883, "optical_permittivity_zz": 4.181, "gap_ev": {"r2scan": 3.777, "hse06": 4.742, "dielectric_dependent_pbe0": 5.41, "dielectric_dependent_pbe0_with_vibrations": 5.045}, "cations": {"La": {"anions_around": 7.125, "median_bond_angstrom": 2.5}, "Ta": {"anions_around": 5.375, "median_bond_angstrom": 1.937}}, "largest_force_left_ev_angstrom": 0.032, "structure_from_learned_potential": {"lattice_angstrom": [[11.457, 0.0, 0.0], [0.0, 11.457, 0.0], [0.0, 0.0, 11.457]], "sites_fractional": [["Ta", 0.1222, 0.2033, 0.2105], ["La", 0.6011, 0.2566, 0.3909], ["N", 0.9097, 0.4736, 0.6182], ["La", 0.8757, 0.2295, 0.6268], ["O", 0.1712, 0.8992, 0.5182], ["N", 0.2346, 0.8076, 0.1415], ["O", 0.4943, 0.8207, 0.1076], ["La", 0.7838, 0.741, 0.0679], ["O", 0.0165, 0.5367, 0.3762], ["Ta", 0.2253, 0.071, 0.9828], ["O", 0.4351, 0.677, 0.5633], ["O", 0.6909, 0.3648, 0.9778], ["La", 0.9256, 0.009, 0.8946], ["O", 0.6963, 0.3238, 0.2133], ["O", 0.7455, 0.0961, 0.7539], ["O", 0.9903, 0.49, 0.1284], ["O", 0.0641, 0.7476, 0.3179], ["O", 0.9145, 0.0158, 0.6016], ["O", 0.241, 0.1069, 0.6429], ["O", 0.1302, 0.0564, 0.2913], ["La", 0.0451, 0.8991, 0.1782], ["O", 0.861, 0.5953, 0.9325], ["Ta", 0.6131, 0.2245, 0.9291], ["O", 0.0476, 0.8571, 0.7463], ["Ta", 0.1536, 0.2204, 0.7279], ["O", 0.5725, 0.4355, 0.5132], ["Ta", 0.9275, 0.6856, 0.3872], ["O", 0.9843, 0.2552, 0.2672], ["O", 0.0061, 0.1778, 0.7912], ["O", 0.4187, 0.1968, 0.3086], ["La", 0.1736, 0.5915, 0.2247], ["Ta", 0.5327, 0.3411, 0.6698], ["Ta", 0.7199, 0.9494, 0.691], ["Ta", 0.4929, 0.6598, 0.0397], ["O", 0.404, 0.6348, 0.1947], ["O", 0.4076, 0.9536, 0.2999], ["Ta", 0.3288, 0.3413, 0.2883], ["O", 0.7019, 0.606, 0.6549], ["O", 0.6835, 0.9333, 0.5277], ["La", 0.8984, 0.6551, 0.7344], ["La", 0.2098, 0.78, 0.8893], ["Ta", 0.5968, 0.4145, 0.115], ["O", 0.2939, 0.4837, 0.3738], ["O", 0.645, 0.0783, 0.9862], ["O", 0.5612, 0.7819, 0.3508], ["La", 0.309, 0.4031, 0.9183], ["O", 0.314, 0.743, 0.3808], ["O", 0.4916, 0.4085, 0.2578], ["N", 0.2338, 0.337, 0.1564], ["O", 0.5079, 0.2574, 0.0527], ["O", 0.8114, 0.8546, 0.7842], ["Ta", 0.5551, 0.9262, 0.4184], ["Ta", 0.3675, 0.803, 0.2292], ["O", 0.0738, 0.1368, 0.066], ["N", 0.511, 0.228, 0.8003], ["O", 0.1089, 0.9463, 0.9607], ["O", 0.2077, 0.2606, 0.374], ["O", 0.454, 0.4661, 0.7425], ["O", 0.1843, 0.6543, 0.5851], ["La", 0.4095, 0.0366, 0.7375], ["Ta", 0.2919, 0.7655, 0.5552], ["Ta", 0.0187, 0.5777, 0.9883], ["Ta", 0.0209, 0.8923, 0.5924], ["O", 0.4313, 0.9475, 0.5272], ["O", 0.1888, 0.5445, 0.0117], ["O", 0.0185, 0.7205, 0.0596], ["O", 0.3376, 0.9658, 0.9172], ["O", 0.2036, 0.3784, 0.731], ["N", 0.9302, 0.7658, 0.5364], ["O", 0.8729, 0.9175, 0.0562], ["O", 0.6192, 0.6939, 0.9419], ["O", 0.6412, 0.5711, 0.1428], ["La", 0.5242, 0.6748, 0.7451], ["La", 0.2791, 0.0774, 0.4333], ["La", 0.1234, 0.4554, 0.5441], ["O", 0.4702, 0.4862, 0.0198], ["O", 0.7855, 0.3264, 0.4599], ["O", 0.6984, 0.3484, 0.681], ["O", 0.0722, 0.6197, 0.8318], ["O", 0.3897, 0.6747, 0.9151], ["N", 0.2485, 0.1939, 0.8734], ["O", 0.786, 0.5677, 0.4118], ["La", 0.4988, 0.0609, 0.1446], ["La", 0.871, 0.413, 0.274], ["O", 0.8414, 0.7515, 0.2659], ["La", 0.4933, 0.5866, 0.3882], ["O", 0.3227, 0.8223, 0.71], ["Ta", 0.7585, 0.4801, 0.5563], ["O", 0.0674, 0.2639, 0.5824], ["O", 0.2991, 0.1007, 0.123], ["O", 0.5756, 0.9028, 0.7424], ["O", 0.4779, 0.2249, 0.5641], ["O", 0.6141, 0.0493, 0.3262]]}, "structure_after_r2scan": {"lattice_angstrom": [[11.734, 0.052, 0.637], [0.052, 11.513, -0.108], [0.637, -0.108, 10.897]], "sites_fractional": [["Ta", 0.1234, 0.2057, 0.2424], ["La", 0.6035, 0.2453, 0.3657], ["N", 0.8792, 0.4593, 0.6387], ["La", 0.9121, 0.2183, 0.5597], ["O", 0.1706, 0.8889, 0.534], ["N", 0.2452, 0.8187, 0.1441], ["O", 0.5146, 0.801, 0.0903], ["La", 0.7417, 0.7588, 0.1368], ["O", 0.0226, 0.5257, 0.3893], ["Ta", 0.2146, 0.0798, 0.9973], ["O", 0.4439, 0.6843, 0.5618], ["O", 0.7128, 0.37, 0.9369], ["La", 0.9069, 0.0052, 0.9129], ["O", 0.7166, 0.3384, 0.1953], ["O", 0.7378, 0.139, 0.6925], ["O", 0.0096, 0.4914, 0.1271], ["O", 0.0689, 0.7356, 0.3291], ["O", 0.9104, 0.9926, 0.5796], ["O", 0.2367, 0.1193, 0.6269], ["O", 0.1094, 0.0542, 0.3133], ["La", 0.0277, 0.8875, 0.1999], ["O", 0.8541, 0.6276, 0.0016], ["Ta", 0.6541, 0.2329, 0.8546], ["O", 0.0276, 0.8677, 0.7735], ["Ta", 0.1378, 0.2216, 0.7339], ["O", 0.5654, 0.4228, 0.5062], ["Ta", 0.933, 0.668, 0.4096], ["O", 0.9901, 0.2618, 0.3337], ["O", 0.9953, 0.1563, 0.7782], ["O", 0.4308, 0.1867, 0.2909], ["La", 0.1819, 0.5775, 0.2293], ["Ta", 0.5067, 0.3314, 0.6594], ["Ta", 0.7254, 0.9757, 0.6688], ["Ta", 0.5112, 0.6358, 0.0166], ["O", 0.3983, 0.6256, 0.1775], ["O", 0.4274, 0.9435, 0.281], ["Ta", 0.3357, 0.3361, 0.2881], ["O", 0.6815, 0.6075, 0.6514], ["O", 0.6812, 0.9245, 0.5121], ["La", 0.8296, 0.6463, 0.7825], ["La", 0.2284, 0.7839, 0.9209], ["Ta", 0.6132, 0.3973, 0.0873], ["O", 0.3057, 0.4783, 0.3783], ["O", 0.71, 0.0993, 0.9255], ["O", 0.5871, 0.7731, 0.3267], ["La", 0.2983, 0.3984, 0.921], ["O", 0.3243, 0.7428, 0.3831], ["O", 0.4979, 0.3944, 0.2464], ["N", 0.2363, 0.3527, 0.167], ["O", 0.5531, 0.2467, 0.0396], ["O", 0.7925, 0.8719, 0.7684], ["Ta", 0.564, 0.9203, 0.3971], ["Ta", 0.3756, 0.7949, 0.2159], ["O", 0.072, 0.1673, 0.0893], ["N", 0.5038, 0.2251, 0.8056], ["O", 0.1073, 0.9605, 0.9806], ["O", 0.2228, 0.2426, 0.3809], ["O", 0.3888, 0.4281, 0.7197], ["O", 0.2031, 0.6658, 0.6275], ["La", 0.397, 0.0568, 0.7289], ["Ta", 0.303, 0.7729, 0.5669], ["Ta", 0.0164, 0.5913, 0.99], ["Ta", 0.016, 0.8719, 0.61], ["O", 0.4332, 0.9389, 0.5169], ["O", 0.1908, 0.5711, 0.9858], ["O", 0.046, 0.7397, 0.0433], ["O", 0.3506, 0.9872, 0.9438], ["O", 0.1512, 0.3799, 0.786], ["N", 0.9442, 0.7278, 0.5735], ["O", 0.8601, 0.913, 0.0874], ["O", 0.6389, 0.6791, 0.9064], ["O", 0.6276, 0.5663, 0.1323], ["La", 0.5335, 0.7396, 0.7314], ["La", 0.2823, 0.0562, 0.4183], ["La", 0.0884, 0.4936, 0.6202], ["O", 0.4869, 0.4705, 0.9937], ["O", 0.7749, 0.318, 0.4588], ["O", 0.6628, 0.3583, 0.7031], ["O", 0.0182, 0.5843, 0.8159], ["O", 0.4098, 0.6759, 0.9003], ["N", 0.2406, 0.185, 0.867], ["O", 0.7938, 0.5557, 0.4138], ["La", 0.4834, 0.0663, 0.1048], ["La", 0.8796, 0.4098, 0.272], ["O", 0.858, 0.7595, 0.2961], ["La", 0.492, 0.5748, 0.3751], ["O", 0.3335, 0.8432, 0.722], ["Ta", 0.7438, 0.4659, 0.569], ["O", 0.0826, 0.2906, 0.587], ["O", 0.2809, 0.116, 0.1458], ["O", 0.5769, 0.9483, 0.7399], ["O", 0.4769, 0.2034, 0.5563], ["O", 0.6262, 0.0389, 0.2981]]}, "run_times": ["r²SCAN and HSE06 on the channel's crystal in our DFT code (8 atoms): 279 s on 16 vCPUs (AMD EPYC).", "melt, quench and vibrations of the glass with PET-MAD, 6 runs (93 atoms): 976 to 1,586 s each on 4 vCPUs (Intel Xeon).", "r²SCAN relaxation of the glass in our DFT code, 6 runs (93 atoms): 315 to 918 s each on 16 vCPUs (Intel Xeon).", "levels of the glass in our DFT code, once with HSE06 and twice with dielectric-dependent PBE0, 6 runs (93 atoms): 209 to 682 s each on 16 vCPUs (AMD EPYC, Intel Xeon).", "melt and quench of the insulator on the channel with PET-MAD, 10 runs (233 atoms): 762 to 1,002 s each on 16 vCPUs (AMD EPYC, Intel Xeon).", "r²SCAN relaxation of the stack in our DFT code, 10 runs (233 atoms): 373 to 874 s each on 16 vCPUs (Intel Xeon)."]}